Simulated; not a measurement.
{"formula": "KV3Sb5", "space_group": "P6/mmm", "property": "electric field gradients and quadrupole couplings", "method": {"name": "r²SCAN+rVV10", "program": "dft", "known_error": "In our tests on 74 crystals, none a known magnet or with a U, 83 quadrupole couplings lay typically 10% from the measured ones, but small ones can be far off, and in four salts with nearly degenerate d orbitals Fe's Mössbauer splittings were mostly 1.6 to 3 times too large."}, "notes": ["The gradients are for atoms at rest. Vzz is the tensor's principal value of largest size. A coupling is the size of eQVzz/h, for the isotope's tabulated quadrupole moment Q (Stone, IAEA, INDC(NDS)-0833, 2021). A site's number counts its element's sites in the structure's order.", "Spin–orbit coupling is left out, which can move the gradients at and beside Sb. In our tests it moved some heavy elements' by next to nothing, and Bi's in Bi₂Se₃ by over half.", "The remaining notes are on the crystal's structure and ground state.", "A non-collinear magnetic order, of which none was calculated, may be lower.", "r²SCAN+rVV10 can give a metal moments that are too large, or that the real one lacks, and can choose the wrong order."], "caution": "Some of these results are doubtful; see the notes after them.", "values": {"sites": {"K": {"Vzz_1e21_V_per_m2": 0.33, "asymmetry": 0.4, "isotope": "39K", "quadrupole_coupling_size_MHz": 0.485, "highest_NQR_line_MHz": 0.249}, "V": {"Vzz_1e21_V_per_m2": -6.22, "asymmetry": 0.57, "isotope": "51V", "quadrupole_coupling_size_MHz": 7.83, "highest_NQR_line_MHz": 1.62}, "Sb1": {"Vzz_1e21_V_per_m2": 36.5, "asymmetry": 0.01, "Vzz_axis": "along c", "isotope": "121Sb", "quadrupole_coupling_size_MHz": 479, "highest_NQR_line_MHz": 144}, "Sb2": {"Vzz_1e21_V_per_m2": -35.5, "asymmetry": 0.01, "Vzz_axis": "along c", "isotope": "121Sb", "quadrupole_coupling_size_MHz": 466, "highest_NQR_line_MHz": 140}}}, "structure": {"cell": {"a": 5.446, "c": 9.036}, "sites": [["K", "1a", 0, 0, 0], ["V", "3g", 0.5, 0, 0.5], ["Sb", "1b", 0, 0, 0.5], ["Sb", "4h", "1/3", "2/3", 0.2465]], "relaxed_in": "r²SCAN+rVV10", "starting_structure": "a calculated one from the Open Quantum Materials Database"}, "ground_state": {"method": "r²SCAN+rVV10", "program": "dft", "energy_above_hull_meV_per_atom": 25, "magnetic_order": "ferrimagnetic", "kind_of_order_is_decided_in_this_method": false}, "notes_on_the_results": {"notes": ["By Löwdin's projections, Sb1's p orbital along the axis of Vzz holds 1.04 electrons, and the two across it 1.29 each on average; Sb2's p orbital along the axis of Vzz holds 1.41 electrons, and the two across it 1.05 each on average. These counts move charge from anions to cations, so they compare only between sites with like neighbours, and to about 0.03 electron. In our tests such counts followed large changes of a gradient, but not always those of about 10%.", "At K and V, a coarser mesh of k-points may change the gradient by up to a quarter, or by 0.04 × 10²¹ V/m² where it is small.", "The gradients are those of the magnetic state, whose order, uneven filling of the orbitals or slight distortion can give a site a gradient or an asymmetry that the structure's symmetry forbids. Where it makes a site's atoms differ, the largest is given. Vzz runs from −6.22 to −5.87 at V. An NQR line leaves out the hyperfine field of that order, which would split it.", "The remaining notes are on the crystal's structure and ground state.", "The magnetic order is undecided, since most of the net moment is that of V spins, alone or in chains or layers, on which the other spins' couplings largely cancel, and no order was obtained that differs only in that these alternate.", "In its magnetic order, a distortion strains the crystal by up to 0.5% and shifts atoms by up to 0.01 Å, which is averaged out in the structure that is given."]}, "run_times": {"this_property": ["r²SCAN+rVV10 single point with electric field gradients, 2 runs (9 atoms, spin-polarised): 60 s (864 k-points) and 2.0 min (1,620 k-points) on 16 vCPUs (AMD EPYC).", "r²SCAN+rVV10 single point (9 atoms, 384 k-points, spin-polarised): 41 s on 16 vCPUs (AMD EPYC).", "Together these used 59 vCPU-minutes."]}}